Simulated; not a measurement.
{"formula": "Pd4Si", "space_group": "Cmmm", "property": "optical response and colour of a metal", "method": {"name": "r²SCAN", "program": "dft", "known_error": "In our tests on 21 metals, its reflectance near 633 nm missed the measured one by 4 percentage points in the median, but by 19 to 28 in copper, TiN and AuAl₂, and in an earlier test by 38 in VN."}, "notes": ["The spectrum is that of independent particles, without local fields or spin–orbit coupling. The free electrons' damping isn't calculated, but taken as 0.1 eV. The transitions between bands are smeared by 0.1 eV, and their lifetimes, which would smooth peaks and dips, are left out.", "A reflectance is a flat surface's at normal incidence, and the colour is that of its mirror reflection in daylight. They and ε are means over polarisations. The film is free-standing and has that mean ε, and the sunlight is AM1.5G. The sphere is far smaller than the wavelength, and a value for a range is a mean over photon energy.", "The lowest plasmon is taken as the first energy at which ε₁ rises through zero with an ε₂ under 2, or under 5 if that zero is sharp."], "values": {"unscreened_plasma_energy_of_free_electrons_eV": 5.43, "least_unscreened_plasma_energy_over_polarisations_eV": 4.69, "polarisation_of_plasmon_and_onset": "along a", "lowest_plasmon_eV": null, "interband_onset_eV": null, "reflectance_percent": {"450 nm": 52, "550 nm": 52, "633 nm": 53, "650 nm": 54}, "permittivity_at_633_nm": {"ε1": -3.1, "ε2": 16}, "interband_ε2": {"0.5 eV": 74, "0.75 eV": 25, "1 eV": 22, "1.25 eV": 23, "1.5 eV": 21, "2 eV": 15, "3 eV": 12, "5 eV": 5.7}, "plasmonic_quality_−ε1/ε2_at_633_nm": 0.2, "colour_CIELAB": {"L*": 77, "a*": 0, "b*": 0, "C*": 0}, "sunlight_absorbed_by_an_opaque_piece_percent": 39, "daylight_through_a_10_nm_film_percent": 28, "width_of_hyperbolic_range_eV": 0.0, "absorption_of_a_small_sphere_in_water_um2_per_um3": {"400 to 700 nm": 18, "700 to 1350 nm": 6.2}, "mean_interband_ε2_from_800_to_2500_nm": 27}, "structure": {"cell": {"a": 3.986, "b": 9.819, "c": 3.871}, "sites": [["Pd", "4i", 0, 0.3569, 0], ["Pd", "4j", 0, 0.1452, 0.5], ["Si", "2a", 0, 0, 0]], "relaxed_in": "r²SCAN", "starting_structure": "a calculated one from the Alexandria database"}, "ground_state": {"method": "r²SCAN", "program": "dft", "energy_above_hull_meV_per_atom": 20, "magnetic_order": "none"}, "notes_on_the_results": {"notes": ["The free electrons' plasma energy is 5.43 eV (6.1 along a, 5.4 along b and 4.7 along c). The plasmon is given for light polarised along a, where the crystal conducts best. That polarisation's ε₁ first rises through zero at 7.21 eV, but with an ε₂ of 2.9 that is too damped to count as a plasmon. With such a loss a zero counts only if its width is under a fifth of its energy, and this one's width is 2.32 eV. That polarisation has no plasmon up to 24 eV.", "Up to 8 eV, the mean ε₂ of the transitions between bands has a local peak of 90 at 0.4 eV. For light polarised along a, the ε₂ of the transitions between bands is already over 1 at 0.3 eV, the lowest energy that is looked at, so no onset is given.", "At 633 nm, by axis, ε is −6.0 + 18i along a, −0.30 + 10i along b and −2.9 + 19i along c. Depending on the polarisation, it reflects 59% along a, 43% along b and 56% along c, a contrast of 16 points.", "The absorption of a small sphere of it in water has no strong, clear peak between 0.5 and 5 eV, but rises to 82 μm² per μm³ by 5 eV. The sphere's plasmon needs ε₁ near −3.5 and a small ε₂.", "From 1.98 eV to 2.70 eV, ε₁ is negative for one polarisation and positive for another, and that is the widest of several such stretches. But to count as hyperbolic it has to be larger in size than ε₂ in both, and no such range is 0.05 eV wide. Within that stretch it comes nearest at 2.24 eV, where ε is −4.3 + 15i along a, 3.4 + 13i along b and −4.5 + 19i along c."]}, "run_times": {"this_property": ["r²SCAN single point with independent-particle optics (5 atoms, 864 k-points, 44 empty bands): 6.4 min on 4 vCPUs (AMD EPYC)."]}}